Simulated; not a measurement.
{"formula": "Ge2Sb2Te5", "space_group": "P-3m1", "property": "a calculation that gave no result", "of": {"calculation": "the study of a defect", "settings": {"put": "vacancy", "on": "Te", "light": true}}, "method": {"name": "the study of a defect, for the crystal as relaxed in r²SCAN+rVV10", "program": "dft"}, "caution": "The crystal's structure or ground state is in some doubt; see the notes after the results.", "structure": {"cell": {"a": 4.212, "c": 17.706}, "sites": [["Ge", "2c", 0, 0, 0.3343], ["Sb", "2d", "1/3", "2/3", 0.1138], ["Te", "1a", 0, 0, 0], ["Te", "2d", "1/3", "2/3", 0.4136], ["Te", "2d", "1/3", "2/3", 0.7878]], "relaxed_in": "r²SCAN+rVV10", "starting_structure": "a calculated one from the Materials Project"}, "ground_state": {"method": "r²SCAN+rVV10", "program": "dft", "energy_above_hull_meV_per_atom": 29, "magnetic_order": "none"}, "notes_on_the_results": {"notes": ["The crystal has no gap in HSE06, so its defects have no levels.", "The remaining notes are on the crystal's structure and ground state.", "Another structure of this formula, one from the Materials Project in space group P-3m1 too but with its atoms arranged differently, lies 6 meV per atom below the crystal.", "The ground state's bands, in r²SCAN+rVV10, touch or overlap only slightly, and that functional can close a real gap.", "Spin–orbit coupling takes the ground state's density of states at the Fermi level from 0.06 to 0.03 per eV per atom."]}, "run_times": {"this_calculation": ["r²SCAN single point, 2 runs (9 atoms): 7 s (36 k-points) and 15 s (441 k-points) on 4 vCPUs (AMD EPYC).", "r²SCAN single point with band energies, 2 runs (9 atoms, 225 k-points): 11 s (bands at 115 k-points) and 20 s (bands at 308 k-points) on 16 vCPUs (AMD EPYC).", "r²SCAN single point with band energies, 2 runs (9 atoms, 225 k-points): 13 s (bands at 23 k-points) and 19 s (bands at 52 k-points) on 4 vCPUs (AMD EPYC).", "HSE06 single point with band energies (9 atoms, 98 k-points, bands at 6 k-points): 2.3 min on 16 vCPUs (AMD EPYC).", "Together these used 48 vCPU-minutes."]}}